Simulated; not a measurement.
{"formula": "MgCo2S4", "space_group": "Fd-3m", "property": "lattice thermal conductivity", "of": {"temperature_K": 600}, "method": {"name": "the phonons' Boltzmann equation with three-phonon, four-phonon and isotope scattering, and wave-like tunnelling between branches, on forces from r²SCAN", "program": "The DFT code, phono3py 4.13 and FourPhonon 1.3, with our own scripts for the force constants", "known_error": "In our test of r²SCAN near 300 K on 44 crystals that are bonded in three dimensions, it lay typically 13% above single crystals' measured values and 50% above polycrystals', and one in ten was off by a factor of 2."}, "notes": ["The crystal is taken as perfectly ordered, and any mixing of its elements on one kind of site, as in a solid solution, would usually lower the conductivity, and greatly if their masses differ widely.", "The conductivity is a mean over directions, for the perfect lattice as it is at 0 K, whether or not that survives to this temperature.", "The force constants were fitted to the forces in 44 randomly displaced supercells, with Born charges found by perturbation theory with r²SCAN.", "The strongest bonds set the cubic forces' share, which says little of a loosely held atom.", "The carriers' medians are weighted by the heat that each mode carries, and that of the free path needn't be the product of the other two. These medians follow whichever modes still carry the heat, so more scattering can raise them.", "Branches are counted from the lowest at each wavevector.", "The phonons' mesh has 729 wavevectors, and a listed mode's share of the heat is that of all its equivalent wavevectors together. The modes nearest Γ also stand for the longer waves that the mesh misses, so their shares, and those of the lowest frequencies, depend on the mesh.", "Tunnelling between branches is in the conductivity, and is left out of the shares of the heat and of the medians.", "Wavevectors q are in the reciprocal axes of the conventional cell.", "The remaining notes are on the crystal's structure and ground state.", "The gap in r²SCAN is typically 20 to 30% too narrow, by our tests."], "values": {"conductivity_W_per_m_K": 9.6, "isotopically_pure_conductivity_W_per_m_K": 9.7, "conductivity_in_100_nm_grains_W_per_m_K": 6.0, "frequency_below_which_heat_is_carried_in_100_nm_grains_cm-1": {"50%": 92, "90%": 251}, "percent_of_heat_by_the_lowest_three_branches_in_100_nm_grains": 65, "lattice_thermal_diffusivity_mm2_per_s": 4.0, "isochoric_heat_capacity_MJ_per_m3_K": 2.4, "heat_carriers": {"median_free_path_nm": 47, "median_speed_km_per_s": 3.5, "median_lifetime_ps": 13, "percent_of_heat_capacity_that_carries_half_the_heat": 0.98}, "frequency_below_which_heat_is_carried_cm-1": {"50%": 72, "90%": 210}, "percent_of_heat_by_frequency_cm-1": {"0 to 50": 34, "50 to 100": 34, "100 to 150": 12, "150 to 200": 8, "200 to 250": 5, "250 to 300": 4, "over 300": 2}, "percent_of_heat_by_branch": {"1": 22, "2": 30, "3": 26, "4": 1, "5": 3, "6": 4, "7 to 42": 15}, "modes_that_carry_the_most_heat": [{"branch": 3, "at": "q = (1/9, 1/9, 1/9)", "equivalent_wavevectors": 8, "frequency_cm-1": 46, "speed_km_per_s": 6.8, "lifetime_ps": 46, "percent_of_heat": 8.2}, {"branch": 3, "at": "q = (1/3, 1/9, 1/9)", "equivalent_wavevectors": 24, "frequency_cm-1": 80, "speed_km_per_s": 6.0, "lifetime_ps": 14, "percent_of_heat": 4.1}, {"branch": 3, "at": "q = (2/9, 0, 0)", "equivalent_wavevectors": 6, "frequency_cm-1": 46, "speed_km_per_s": 6.0, "lifetime_ps": 36, "percent_of_heat": 3.5}, {"branch": 1, "at": "q = (1/3, 1/9, 1/9)", "equivalent_wavevectors": 24, "frequency_cm-1": 43, "speed_km_per_s": 3.8, "lifetime_ps": 26, "percent_of_heat": 3.2}, {"branch": 2, "at": "q = (1/3, 1/9, 1/9)", "equivalent_wavevectors": 24, "frequency_cm-1": 47, "speed_km_per_s": 3.6, "lifetime_ps": 30, "percent_of_heat": 3.1}, {"branch": 2, "at": "q = (1/9, 1/9, 1/9)", "equivalent_wavevectors": 8, "frequency_cm-1": 21, "speed_km_per_s": 3.2, "lifetime_ps": 76, "percent_of_heat": 3.0}, {"branch": 1, "at": "q = (1/9, 1/9, 1/9)", "equivalent_wavevectors": 8, "frequency_cm-1": 21, "speed_km_per_s": 3.2, "lifetime_ps": 76, "percent_of_heat": 3.0}, {"branch": 3, "at": "q = (2/9, 2/9, 0)", "equivalent_wavevectors": 12, "frequency_cm-1": 71, "speed_km_per_s": 6.1, "lifetime_ps": 17, "percent_of_heat": 2.9}], "heat_capacity_weighted_anharmonic_linewidth_percent_of_frequency": 1.0, "cubic_forces_at_classical_thermal_displacements_percent_of_harmonic": 20, "four_phonon_percent_of_heat_carrying_phonons_scattering": 8, "tunnelling_percent_of_conductivity": 4}, "structure": {"origin_choice": 2, "cell": {"a": 9.758}, "sites": [["Mg", "8a", 0.125, 0.125, 0.125], ["Co", "16d", 0.5, 0.5, 0.5], ["S", "32e", 0.2674, 0.2674, 0.2674]], "relaxed_in": "r²SCAN", "starting_structure": "a calculated one from the Materials Project"}, "ground_state": {"method": "r²SCAN", "program": "dft", "energy_above_hull_meV_per_atom": 71, "magnetic_order": "none"}, "notes_on_the_results": {"notes": ["The conductivity would be 9% higher without four-phonon scattering, and 1% lower in the relaxation-time approximation.", "Our own correction for the longest sound waves, which phono3py's mesh samples poorly, gives 11% of the conductivity.", "The grains' walls are taken to scatter every phonon. The conductivity in grains includes 0.39 W/(m K) of tunnelling, which was calculated again with the walls' scattering added to the modes' widths.", "Tunnelling isn't calculated again for the mean values without four-phonon scattering and with one isotope of each element, but is held at 0.43 W/(m K).", "By the fitted force constants, the lowest optical mode at Γ is 150 cm⁻¹, with 52% of its kinetic energy on Co and 48% on S; and the lowest mode of the waves that double the cell, at L, is 75 cm⁻¹, moving the atoms mostly across the wavevector, with 50% of its kinetic energy on S and 43% on Co. A mode can be low because its atoms are heavy, so these shares needn't show which atom is held most loosely.", "A separate calculation of its harmonic spectrum, by frozen waves, found no imaginary mode at its own wavevectors."]}, "run_times": {"this_property": ["Drawing of randomly displaced supercells: 1 s on 4 vCPUs (Intel Xeon).", "r²SCAN single point, 44 runs: from 7 s (56 atoms, 9 k-points) to 40 s (70 atoms, 2×2×2 k-mesh) on 16 vCPUs, summing to 13 min.", "r²SCAN single point, 4 runs (42 atoms, 9 k-points): 12 to 30 s each on 4 vCPUs, summing to 94 s.", "r²SCAN DFPT permittivity and Born charges with their ground state (14 atoms, 5×5×5 k-mesh, further k-points of its own for the field's response): 13 s on 16 vCPUs (Intel Xeon).", "phono3py and FourPhonon, phonon Boltzmann transport with three-phonon scattering and randomly sampled four-phonon processes, after a fit of force constants to given forces (14 atoms, 729 three-phonon q-points): 85 s on 16 vCPUs (Intel Xeon).", "Together these used 4.0 vCPU-hours."]}}